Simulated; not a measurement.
{"formula": "Cs2AgPbF6", "space_group": "Fm-3m", "property": "plasma frequency and Fermi velocity", "method": {"name": "r²SCAN", "program": "The DFT code and BoltzTraP2 26.3.1", "known_error": "In our tests on 28 metals, its plasma frequencies missed the measured ones by 13% in the median and were mostly too high, most of all in the magnets Fe and FeSn, at 1.7 and 2.6 times the measured."}, "notes": ["BoltzTraP2 interpolated the bands from 171 irreducible k-points. The sums over the Fermi surface are at 300 K, without spin–orbit coupling. The plasma frequency is Drude's, unscreened. All electrons are taken to have one mean free path λ, which isn't calculated. Correlations that make electrons heavier are left out."], "caution": "The crystal's structure or ground state is in some doubt; see the notes after the results.", "structure": {"cell": {"a": 9.216}, "sites": [["Cs", "8c", 0.25, 0.25, 0.25], ["Ag", "4a", 0, 0, 0], ["Pb", "4b", 0.5, 0.5, 0.5], ["F", "24e", 0.2495, 0, 0]], "relaxed_in": "r²SCAN", "starting_structure": "a calculated one from the Open Quantum Materials Database"}, "values": {"plasma_frequency_eV": 2.26, "rms_fermi_velocity_1e5_m_per_s": 4.94, "resistivity_times_mean_free_path_1e-16_ohm_m2": 47.4}, "ground_state": {"method": "r²SCAN", "program": "dft", "energy_above_hull_meV_per_atom": 6, "magnetic_order": "none"}, "notes_on_the_results": {"notes": ["On their own k-mesh, these sums have 0.16 states per eV and atom at the Fermi level.", "The remaining notes are on the crystal's structure and ground state.", "The crystal's relaxation began in space group Immm with 10 atoms in the primitive cell, and ended within 0.03 Å of the higher symmetry of space group Fm-3m.", "In our runs, under 1% of the halogen-rich crystals that began from a measured structure were metals without moments. So the real crystal may distort, split its valences or take moments, and have a gap, though HSE06 seldom opened one in such a metal's own structure."]}, "run_times": {"this_property": ["r²SCAN single point with band energies (10 atoms, 6×6×6 k-mesh, bands at 64 k-points): 31 s on 4 vCPUs (Intel Xeon).", "r²SCAN single point with band energies, 2 runs (10 atoms, 6×6×6 k-mesh): 17 s (bands at 171 k-points) and 24 s (bands at 320 k-points) on 16 vCPUs (Intel Xeon).", "BoltzTraP2, band interpolation and Boltzmann transport, 2 runs (10 atoms, 1 band): 2 s (64 irreducible k-points) and 2 s (171 irreducible k-points) on 4 vCPUs (AMD EPYC).", "Together these used 13 vCPU-minutes."]}}